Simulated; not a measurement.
{"material": "amorphous Si₀.₈Ti₀.₂O₂ on GaN", "family": "amorphous insulators on GaN and silicon carbide", "design": {"channel": "GaN", "host": "Si", "guest": "Ti", "share": 0.2, "nitrogen": 0}, "what": "one cell of amorphous Si₀.₈Ti₀.₂O₂", "formula": "Ti8O80Si32", "method": "Quenched from the melt with the learned potential PET-MAD, which also gave the vibrations, and relaxed with its cell in r²SCAN (our DFT code). The gap with vibrations is from one snapshot, so its difference from the gap at rest is noisy. A gap is at Γ. It passes over one filled level for every 20 anions, and up to as many empty ones that are spread over fewer than ten atoms. The optical permittivity is from r²SCAN in VASP.", "check_against_measurements": {"summary": "Barriers for holes were compared with 18 photoemission values from three groups, mostly of simple oxides on GaN. A change of insulator within one group's values was 0.63 eV off, against 1.03 eV for predicting no change, but among the metal oxides alone it was hardly better than predicting no change. Barriers for electrons failed the same check (1.6 eV off, no better than no change), and oxynitrides, the interface's own dipole and the other properties are unchecked.", "properties": {"barrier for holes": {"bar": "missed, with an error in a change of 0.63 eV, where 0.5 was allowed and predicting no change gives 1.03", "least_change_taken_as_resolved": "0.65 eV"}}, "failed": {"barrier for electrons": "an error in a change of 1.63 eV, against a bar of 0.50 and 1.60 for predicting no change"}}, "known_limit": "Against 12 measured cases on GaN and SiC, ten of this method's conduction edges were within about 0.8 eV, as often high as low. MgO's was about 3 eV too low, and that of an oxide of Al and Ti 1.5 eV too high. So a change in the barrier for electrons between insulators was no better than predicting none.", "caveats": ["By our own rule, a cell is partly crystallised if its cations' strongest Bragg peak is over half a perfect crystal's. Glassy ones have 0.15 to 0.4 of it, and some lie between.", "The hybrid's gaps of these glasses can miss those of real films by about 2 eV either way. Silica's is 9.9 eV against a measured 8.9 (Afanas'ev and Stesmans, 2000), and MgO's barriers on GaN are 2.3 eV for holes and 0.1 for electrons, against a measured 1.2 and 2.8 (Supardan and colleagues, 2019)."], "quench_ps": 13.8, "partly_crystallised": false, "density_g_cm3": 2.349, "optical_permittivity_zz": 2.418, "gap_ev": {"r2scan": 4.529, "hse06": 5.87, "dielectric_dependent_pbe0": 8.428, "dielectric_dependent_pbe0_with_vibrations": 7.911}, "cations": {"Si": {"anions_around": 4.0, "median_bond_angstrom": 1.619}, "Ti": {"anions_around": 4.375, "median_bond_angstrom": 1.823}}, "largest_force_left_ev_angstrom": 0.045, "structure_from_learned_potential": {"lattice_angstrom": [[12.155, 0.0, 0.0], [0.0, 12.155, 0.0], [0.0, 0.0, 12.155]], "sites_fractional": [["O", 0.015, 0.1657, 0.1156], ["Si", 0.231, 0.3261, 0.9823], ["Ti", 0.4183, 0.0684, 0.1036], ["Si", 0.44, 0.8458, 0.7043], ["O", 0.3329, 0.9642, 0.0292], ["O", 0.1128, 0.082, 0.935], ["O", 0.219, 0.6223, 0.5755], ["O", 0.7642, 0.8646, 0.6007], ["O", 0.272, 0.4449, 0.4398], ["Si", 0.0779, 0.8765, 0.2103], ["O", 0.7307, 0.4224, 0.0763], ["Si", 0.9711, 0.5011, 0.2855], ["O", 0.2275, 0.1471, 0.7647], ["O", 0.5924, 0.2889, 0.9035], ["Ti", 0.7136, 0.2978, 0.9928], ["Si", 0.7508, 0.8082, 0.4784], ["O", 0.7094, 0.965, 0.9915], ["Si", 0.1771, 0.6491, 0.228], ["O", 0.1431, 0.7614, 0.715], ["Si", 0.4021, 0.0052, 0.5183], ["O", 0.2763, 0.4487, 0.9544], ["O", 0.1073, 0.5768, 0.9392], ["O", 0.6045, 0.4962, 0.4363], ["O", 0.9702, 0.8781, 0.6588], ["O", 0.1553, 0.9213, 0.3083], ["O", 0.7805, 0.6341, 0.0506], ["Ti", 0.6819, 0.0404, 0.117], ["O", 0.4204, 0.4268, 0.1816], ["Ti", 0.4305, 0.2743, 0.1951], ["O", 0.3432, 0.0931, 0.5959], ["O", 0.4623, 0.9153, 0.5942], ["O", 0.4281, 0.6421, 0.4909], ["Si", 0.7301, 0.5075, 0.6719], ["O", 0.1012, 0.1967, 0.336], ["O", 0.7129, 0.7249, 0.8666], ["O", 0.1233, 0.8327, 0.5096], ["O", 0.1278, 0.7592, 0.1718], ["O", 0.8161, 0.9387, 0.8019], ["Si", 0.8674, 0.9615, 0.3096], ["Ti", 0.0814, 0.2648, 0.2041], ["O", 0.8562, 0.5321, 0.2247], ["O", 0.3587, 0.7421, 0.6912], ["O", 0.2219, 0.6751, 0.351], ["Si", 0.5029, 0.2003, 0.409], ["Si", 0.6107, 0.6927, 0.79], ["O", 0.9794, 0.4344, 0.8222], ["Si", 0.0347, 0.127, 0.4289], ["Si", 0.8227, 0.5163, 0.0968], ["Ti", 0.5481, 0.633, 0.4087], ["O", 0.4894, 0.2124, 0.0749], ["O", 0.8306, 0.5353, 0.5899], ["O", 0.3319, 0.2445, 0.9538], ["O", 0.4864, 0.0522, 0.9373], ["Si", 0.8512, 0.937, 0.6737], ["O", 0.0186, 0.161, 0.754], ["O", 0.5401, 0.2243, 0.2842], ["Si", 0.2439, 0.6762, 0.6939], ["Si", 0.827, 0.9392, 0.9342], ["O", 0.6563, 0.4092, 0.6246], ["O", 0.6322, 0.7541, 0.448], ["O", 0.8607, 0.0661, 0.6377], ["O", 0.7893, 0.0081, 0.2129], ["Si", 0.1208, 0.1717, 0.8375], ["Si", 0.4436, 0.6837, 0.9623], ["O", 0.4903, 0.0718, 0.4419], ["Si", 0.4165, 0.9332, 0.9295], ["Si", 0.9347, 0.1773, 0.6515], ["O", 0.448, 0.412, 0.5586], ["O", 0.3117, 0.6673, 0.9459], ["O", 0.8363, 0.708, 0.4568], ["O", 0.6541, 0.6147, 0.6915], ["O", 0.774, 0.4588, 0.7872], ["O", 0.9531, 0.8713, 0.2592], ["O", 0.998, 0.6709, 0.5853], ["O", 0.934, 0.4841, 0.0284], ["Si", 0.1774, 0.9314, 0.4383], ["Si", 0.9067, 0.6099, 0.5107], ["O", 0.8692, 0.8199, 0.9763], ["O", 0.0789, 0.9586, 0.1067], ["O", 0.5402, 0.0062, 0.1607], ["O", 0.2825, 0.5958, 0.1659], ["O", 0.3851, 0.9223, 0.8006], ["Si", 0.2352, 0.5652, 0.9063], ["O", 0.3095, 0.939, 0.4502], ["Si", 0.3209, 0.1891, 0.6827], ["Si", 0.0563, 0.7867, 0.6159], ["O", 0.1925, 0.3172, 0.1111], ["Si", 0.3399, 0.3527, 0.5071], ["O", 0.8329, 0.2887, 0.9034], ["Si", 0.0291, 0.0585, 0.0356], ["O", 0.2452, 0.5709, 0.774], ["O", 0.4311, 0.2126, 0.7547], ["O", 0.8702, 0.2891, 0.6876], ["O", 0.3415, 0.1502, 0.2023], ["Si", 0.4124, 0.5599, 0.1743], ["O", 0.713, 0.181, 0.0812], ["O", 0.2784, 0.2942, 0.6099], ["Si", 0.8676, 0.3634, 0.7987], ["O", 0.9352, 0.0603, 0.3688], ["O", 0.4711, 0.8153, 0.9658], ["O", 0.4738, 0.616, 0.2794], ["O", 0.3814, 0.2611, 0.4174], ["Ti", 0.4689, 0.2064, 0.9006], ["O", 0.7844, 0.9051, 0.395], ["O", 0.5888, 0.2696, 0.4833], ["Si", 0.5757, 0.397, 0.5226], ["O", 0.959, 0.5324, 0.415], ["O", 0.1317, 0.2904, 0.8994], ["Si", 0.9855, 0.5313, 0.9144], ["O", 0.9889, 0.2003, 0.5312], ["O", 0.4759, 0.6144, 0.0703], ["O", 0.5151, 0.6326, 0.8615], ["Ti", 0.2908, 0.5943, 0.4544], ["O", 0.5605, 0.8037, 0.7389], ["O", 0.9933, 0.3724, 0.2564], ["Si", 0.8181, 0.7023, 0.9428], ["O", 0.9125, 0.0296, 0.9798], ["O", 0.1212, 0.0426, 0.4845], ["O", 0.0762, 0.564, 0.2343], ["O", 0.911, 0.6349, 0.8755]]}, "structure_after_r2scan": {"lattice_angstrom": [[12.329, -0.378, 0.026], [-0.378, 11.996, -0.042], [0.026, -0.042, 12.256]], "sites_fractional": [["O", 0.0124, 0.1619, 0.12], ["Si", 0.2365, 0.338, 0.985], ["Ti", 0.4335, 0.0576, 0.1006], ["Si", 0.4496, 0.8423, 0.6943], ["O", 0.3481, 0.9514, 0.0209], ["O", 0.1114, 0.0797, 0.9405], ["O", 0.2064, 0.6247, 0.5736], ["O", 0.7659, 0.8606, 0.6004], ["O", 0.2641, 0.4348, 0.4611], ["Si", 0.078, 0.8766, 0.2148], ["O", 0.7366, 0.4154, 0.0802], ["Si", 0.9651, 0.5005, 0.2844], ["O", 0.2325, 0.118, 0.7709], ["O", 0.605, 0.2923, 0.9028], ["Ti", 0.7227, 0.2912, 0.995], ["Si", 0.7499, 0.8044, 0.4786], ["O", 0.7093, 0.9585, 0.99], ["Si", 0.1775, 0.6497, 0.2318], ["O", 0.1418, 0.7736, 0.7051], ["Si", 0.4049, 0.0037, 0.5191], ["O", 0.2662, 0.4665, 0.9535], ["O", 0.1061, 0.5988, 0.9439], ["O", 0.5947, 0.4983, 0.4452], ["O", 0.9685, 0.8794, 0.6634], ["O", 0.1593, 0.9309, 0.3069], ["O", 0.7767, 0.63, 0.045], ["Ti", 0.6938, 0.0307, 0.1194], ["O", 0.4048, 0.4319, 0.1676], ["Ti", 0.4154, 0.2766, 0.1632], ["O", 0.3671, 0.0915, 0.6085], ["O", 0.4717, 0.9131, 0.584], ["O", 0.4203, 0.6345, 0.4958], ["Si", 0.7289, 0.4952, 0.6719], ["O", 0.1023, 0.2129, 0.3338], ["O", 0.7118, 0.7191, 0.861], ["O", 0.1054, 0.8415, 0.5015], ["O", 0.1267, 0.7592, 0.1804], ["O", 0.8142, 0.9393, 0.8004], ["Si", 0.8739, 0.9578, 0.3113], ["Ti", 0.0722, 0.2733, 0.2026], ["O", 0.8584, 0.5416, 0.2223], ["O", 0.3535, 0.7463, 0.6835], ["O", 0.2242, 0.6708, 0.3538], ["Si", 0.4791, 0.205, 0.4005], ["Si", 0.609, 0.6827, 0.7855], ["O", 0.9857, 0.4411, 0.8287], ["Si", 0.0426, 0.1353, 0.4278], ["Si", 0.8247, 0.5194, 0.0965], ["Ti", 0.5379, 0.6303, 0.4121], ["O", 0.5077, 0.2055, 0.0739], ["O", 0.8238, 0.5279, 0.5857], ["O", 0.3522, 0.279, 0.9867], ["O", 0.4951, 0.0588, 0.9362], ["Si", 0.8528, 0.9358, 0.6742], ["O", 0.0313, 0.1582, 0.7516], ["O", 0.5019, 0.2464, 0.2781], ["Si", 0.2346, 0.6847, 0.6886], ["Si", 0.8247, 0.9383, 0.9316], ["O", 0.6518, 0.3942, 0.6243], ["O", 0.6286, 0.7521, 0.451], ["O", 0.8684, 0.0656, 0.6367], ["O", 0.803, 0.9996, 0.2106], ["Si", 0.1302, 0.161, 0.8373], ["Si", 0.4482, 0.6885, 0.9594], ["O", 0.4762, 0.0718, 0.426], ["Si", 0.4325, 0.9323, 0.9209], ["Si", 0.948, 0.1778, 0.6523], ["O", 0.4437, 0.4025, 0.5699], ["O", 0.3173, 0.6822, 0.9412], ["O", 0.8286, 0.7032, 0.457], ["O", 0.6523, 0.5976, 0.6952], ["O", 0.781, 0.45, 0.7824], ["O", 0.9568, 0.8656, 0.2688], ["O", 0.9895, 0.6725, 0.5843], ["O", 0.9353, 0.4939, 0.0301], ["Si", 0.1749, 0.9394, 0.4374], ["Si", 0.8991, 0.6082, 0.5081], ["O", 0.8661, 0.8206, 0.9723], ["O", 0.0709, 0.9543, 0.1086], ["O", 0.5521, 0.0028, 0.1636], ["O", 0.2797, 0.605, 0.1643], ["O", 0.408, 0.9227, 0.7923], ["Si", 0.2297, 0.5824, 0.9059], ["O", 0.3022, 0.9356, 0.4641], ["Si", 0.324, 0.179, 0.6946], ["Si", 0.05, 0.7923, 0.6128], ["O", 0.1824, 0.3262, 0.1074], ["Si", 0.331, 0.3428, 0.5234], ["O", 0.8394, 0.2878, 0.9048], ["Si", 0.0265, 0.0552, 0.0389], ["O", 0.2298, 0.5841, 0.7745], ["O", 0.4231, 0.2213, 0.7747], ["O", 0.8867, 0.2872, 0.6917], ["O", 0.3381, 0.1405, 0.1753], ["Si", 0.4048, 0.5663, 0.1716], ["O", 0.7242, 0.1741, 0.084], ["O", 0.2728, 0.2807, 0.6278], ["Si", 0.8758, 0.3635, 0.7999], ["O", 0.9437, 0.0605, 0.3705], ["O", 0.4917, 0.8197, 0.9556], ["O", 0.4674, 0.6131, 0.2815], ["O", 0.3608, 0.2489, 0.4341], ["Ti", 0.4765, 0.2177, 0.9121], ["O", 0.7869, 0.9025, 0.3955], ["O", 0.5736, 0.2702, 0.4717], ["Si", 0.5669, 0.3926, 0.5261], ["O", 0.9515, 0.5334, 0.4124], ["O", 0.1579, 0.2844, 0.8897], ["Si", 0.9869, 0.5431, 0.9171], ["O", 0.0005, 0.2049, 0.5327], ["O", 0.4721, 0.6263, 0.0715], ["O", 0.5119, 0.6268, 0.8614], ["Ti", 0.2822, 0.5876, 0.4593], ["O", 0.5622, 0.7885, 0.7245], ["O", 0.9741, 0.3691, 0.2532], ["Si", 0.8144, 0.6996, 0.9373], ["O", 0.9113, 0.0317, 0.9791], ["O", 0.1319, 0.0571, 0.4785], ["O", 0.0783, 0.5561, 0.2374], ["O", 0.909, 0.6372, 0.8736]]}, "run_times": ["r²SCAN and HSE06 on the channel's crystal in our DFT code (4 atoms): 11 s on 16 vCPUs (Intel Xeon).", "melt, quench and vibrations of the glass with PET-MAD, 6 runs (120 atoms): 1,881 to 2,859 s each on 4 vCPUs (AMD EPYC).", "r²SCAN relaxation of the glass in our DFT code, 6 runs (120 atoms): 203 to 392 s each on 16 vCPUs (AMD EPYC).", "levels of the glass in our DFT code, once with HSE06 and twice with dielectric-dependent PBE0, 6 runs (120 atoms): 291 to 526 s each on 16 vCPUs (AMD EPYC, Intel Xeon).", "melt and quench of the insulator on the channel with PET-MAD, 10 runs (297 atoms): 1,023 to 2,937 s each on 16 vCPUs (AMD EPYC, Intel Xeon).", "r²SCAN relaxation of the stack in our DFT code, 10 runs (387 atoms): 346 to 816 s each on 16 vCPUs (AMD EPYC, Intel Xeon)."]}